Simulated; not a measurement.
{"formula": "PtIn6Ge2O9", "space_group": "Fm-3m", "property": "point defect", "of": {"defect": "interstitial H"}, "method": {"name": "HSE06 supercell at one k-point, with the atoms held where r²SCAN left them after a search in PBEsol, and corrected for its size", "program": "VASP 6.6.1, with our DFT code for the band gap and the permittivities, and pydefect 0.10.1 for the correction", "known_error": "Hydrogen's levels were 0.09 eV from measured ones on average in eight semiconductors."}, "notes": ["Only its likeliest places were calculated, so a lower one may have been missed. Only the nearest neighbours are listed, so longer bonds may be left out.", "In such a compound of Pt, HSE06's gap may be too wide as well as too narrow, and the levels' depths err with it.", "The remaining notes are on the crystal's structure and ground state.", "The gap of an oxide of Zn, Cd, In or tetravalent Sn in r²SCAN is often half the real one."], "values": {"host_band_gap_eV": 2.55, "stable_charges": [1, -1], "transition_levels": [{"charges": "+1/-1", "above_valence_band_eV": 2.32, "below_conduction_band_eV": 0.23}]}, "structure": {"cell": {"a": 10.1}, "sites": [["Pt", "4a", 0, 0, 0], ["In", "24e", 0.2615, 0, 0], ["Ge", "8c", 0.25, 0.25, 0.25], ["O", "4b", 0.5, 0.5, 0.5], ["O", "32f", 0.3504, 0.3504, 0.3504]], "relaxed_in": "r²SCAN", "starting_structure": "a measured one from the Crystallography Open Database"}, "ground_state": {"method": "r²SCAN", "program": "our DFT code", "energy_above_hull_meV_per_atom": 0, "magnetic_order": "none"}, "notes_on_the_results": {"notes": ["Charges from +1 to −1 were calculated, in a supercell of 72 atoms whose images lie 10.1 Å apart. There, at one mean-value k-point, away from Γ, VASP relaxed 13 defect structures with PBEsol, and then, with r²SCAN, the best at each charge that the defect held. A relaxation stops, often at its first step in the second functional, once it is predicted to gain under 4 meV more in the first or 8 meV in the second, and that gain is counted. One that runs out of steps may have up to 50 meV left. The size correction (after Kumagai and Oba) uses a static permittivity of 18.4.", "VASP then ran HSE06 on three of the defect's structures and on the perfect cell, with the atoms held. Those are the states that were stable in r²SCAN or might become so, and the hybrid hasn't tested any other charge. The valence-band top is the perfect cell's highest level, moved by r²SCAN's step from its k-point to the true top, and the gap of 2.5 eV is HSE06's by our DFT code. These values leave out spin–orbit coupling, which narrows the ground state's gap by 0.09 eV.", "As the Fermi level rises through the gap, the defect's charge goes from +1 to −1. (+1/−1) lies 2.32 eV above the valence-band top and 0.23 eV below the conduction-band bottom. It takes more than one electron at once (negative U), and there the charge 0 lies 0.22 eV higher by a hydrogen-like estimate.", "Counting from the valence-band top, the study from r²SCAN's energies, in the same gap, has (+1/−1) at 2.22 eV.", "At a charge of +1, it has 1 O at 0.98 Å. At a charge of −1, it has 1 Ge at 1.55 Å."]}, "run_times": {"this_property": ["Our DFT code, r²SCAN single point (18 atoms, 4×4×4 k-mesh): 7 s on 4 vCPUs (AMD EPYC 9R45).", "Our DFT code, HSE06 single point with band energies (18 atoms, 4×4×4 k-mesh, bands at 1 k-point): 59 s on 16 vCPUs (AMD EPYC).", "Our DFT code, r²SCAN single point with band energies (18 atoms, 4×4×4 k-mesh, bands at 4 k-points): 13 s on 4 vCPUs (Intel Xeon Platinum 8259CL).", "Our DFT code, r²SCAN DFPT Γ-point phonons, permittivity and Born charges with their ground state (18 atoms, 4×4×4 k-mesh, further k-points of its own for the field's response): 40 s on 16 vCPUs (AMD EPYC).", "pydefect, finite-size charge corrections, 17 runs: 2 to 3 s each on 4 vCPUs, summing to 36 s.", "Its runs, timed or not, include those on the perfect crystal, and the semilocal search for the defect's structures."]}}